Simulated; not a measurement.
{"reaction": "[WOF₅(OH)]²⁻ + H⁺ + e⁻ ⇌ [WOF₅]²⁻ + H₂O", "what": "Reduction of W(VI) with 5 × fluoride, at a net charge of −2, to W(V), with a proton for each electron", "ligand": {"name": "fluoride", "as_a_neutral_molecule": "HF", "SMILES_without_its_movable_protons,_and_with_its_donors_numbered": "[F-:1]"}, "about": "An equilibrium in water at 25 °C and infinite dilution, of the sort that decides what wet etches, cleans and polishes dissolve and keep in solution. A complex here has one central atom, and is given in its lowest form found, with whatever number of bound waters that has. Ions and ligands are crossed to fill series, so many of these species would really precipitate, polymerise or react further, or form too slowly to be seen, and none of that is considered.", "series": ["Reduction of M(VI) with 5 × fluoride, at a net charge of −2, to M(V), with a proton for each electron", "Reduction of W(VI) with 5 × L, at a net charge of −2, to W(V), with a proton for each electron", "Reduction of W(VI) with n × fluoride, at a net charge of −2, to W(V), with a proton for each electron", "Reduction of W(VI) with 5 × fluoride, at a net charge of q, to W(V), with a proton for each electron"], "method": {"solvent": "There are two models of the water, both inside a continuum. The fuller one gives each solute 12 explicit outer waters, beyond any that are bound to its centre. The other has no outer waters. The continuum has no hydrogen bonds, and hydrates small or highly charged ions too weakly, so without outer waters a reaction that neutralises charge is often too favourable by many powers of ten.", "structures": "The learned potential OrbMol-v2, with a cheap continuum and corrections from DFT, searched the number of bound waters, the donors, the protons' places, the shape and the conformation. The lowest forms were then relaxed in B3LYP-D4 by PySCF, in C-PCM water with SMD's radii, with def2-SVP on H to F, def2-TZVP on heavier atoms (less the main groups' f functions), and diffuse functions on N, chalcogens and halogens. They were ranked by their free energy in ωB97M-V, the main method, less 8 kJ/mol for each bound water, which is our estimate of its gain from outer waters. The lowest was given outer waters, as were any close second and any likely form with one or two more bound waters, which may last only among outer ones. The lowest of those was then taken, by that method and the potential's vibrations, or by DFT's own where those were in doubt. It's used in every method. The model with no outer waters uses the form from which that cluster was begun, which needn't be its own lowest. Except under its clusters, a species is described below as it is with no outer waters.", "outer_waters": "The learned potential searched about 250 arrangements of the outer waters on that form, and B3LYP-D4 relaxed the whole of the likeliest cluster in which the solute keeps its protons and ligands. Its vibrations are from one-sided differences of DFT's forces, less the potential's estimate of their anharmonic error. A solute X has the chemical potential of X(H₂O)₁₂, less that of (H₂O)₁₂ at a twelfth of the liquid's concentration. One minimum so stands for the liquid's many arrangements. Bound waters may come off as it relaxes, which leaves more than 12 outer ones, and those further ones are subtracted at water's own chemical potential. The solute's conformation isn't searched again among the waters, so it may keep an inner hydrogen bond that they would really open. A free ligand, or an ion with only water's ligands, usually has the mean of two or three independent searches. Any CCSD(T) value with outer waters is ωB97M-V's, plus what CCSD(T) changes in the reaction without them, in which each proton is for this counted as H₃O⁺ less H₂O. There is none if a species has another form among the waters.", "free_energies": "All methods share the terms for nuclear motion: a rigid rotor with B3LYP-D4's unscaled harmonic vibrations, from differences of its forces, with Grimme's free-rotor entropy for modes under about 100 cm⁻¹. Small imaginary wavenumbers, which waters' nearly free turns often give, count as real. The terms include the spin's multiplicity and the symmetry number, which for a complex and its clusters is that of its donors on the nearest ideal polyhedron, halved if it's chiral and its ligand isn't. A linear complex has the whole molecule's, if that is larger. Other forms, conformers and orbital degeneracy aren't counted. Solutes are at 1 mol/L, and water is the pure liquid.", "stand_ins": "So it searched again, with a closed-shell element standing in for the centre, for the forms and outer waters of [WOF₅(OH)]²⁻, and for the forms and outer waters of [WOF₅]²⁻. DFT relaxed both results with the real element, and the second was taken if it was clearly lower or a new form.", "energies": "Final energies are single points by PySCF, in the def2-TZVPD basis with density fitting, in SMD's continuum of water at 25 °C, with SMD18's radii for Br and I and at least 2 Å for each metal. Elements past Kr have def2's scalar-relativistic core potentials, and there is no other relativity, no spin–orbit coupling and no counterpoise correction. The second continuum is C-PCM, with 1.2 times the van der Waals radii (1.32 Å for H, and at least 2.4 Å for metals) and no surface tensions. The values in a vacuum are on the same structures. There most ions with two or more negative charges don't bind their last electrons, which only the basis holds in. Open shells are unrestricted. Several fillings of the centre's open shell were tried where its levels lie close. ", "water": "With outer waters, a water molecule's chemical potential is the step from (H₂O)₁₂ to (H₂O)₁₃, by the means of about 16 searches of each. Without them, it's that of one molecule in the continuum, at 55.34 mol/L.", "electrons": "The electron is at the standard hydrogen electrode, with H₂ gas at 1 bar calculated in the same method.", "properties": "Charges, spins and Wiberg's bond orders are of ωB97M-V's orbitals in SMD, in intrinsic atomic orbitals that are built on the free atoms' Hartree–Fock orbitals. The frontier levels are that calculation's too, where the lowest empty one is often a diffuse state, and the dipole is about the centre of mass.", "tests": "Of 464 species that were searched again with twice the starts, 13 came out over 14 kJ/mol lower with outer waters, which is 2.5 powers of ten in a constant, and 13 as much higher. The largest fall was 25 kJ/mol. Of 925 searches of outer waters on ions that had several, 1 ended over 25 kJ/mol above their middle one, or the lower of two. Such a stray is left out, but wouldn't be noticed in a complex with a ligand, which nearly always has only one. In 189 reactions with no outer waters, ωB97M-V/def2-QZVPPD was 2.9 kJ/mol from the main method on average (4.2% of their free energies' mean size). In 189 reactions with no outer waters, ωB97M-V by Psi4 was 0.9 kJ/mol from the main method on average (1.3% of their free energies' mean size).", "runs": "The runs below include those on rival forms, whose warnings needn't apply to the forms that are used."}, "results": [{"model": "with 12 outer waters", "equation": "[WOF₅(OH)]²⁻ + H⁺ + e⁻ ⇌ [WOF₅]²⁻ + H₂O", "known_error": "Against 76 potentials that were measured, or follow from measured constants, ωB97M-V's values with 12 outer waters were 0.20 V off on average (34% of their mean size), with a mean error of +0.12. The other methods' average misses were: PBE0-D3(BJ) 0.19, r²SCAN-D4 0.31, CCSD(T) 0.08 (on 12). Between like-charged cases that differ only in the ion or the ligand, the 104 changes were off by 35% of their measured mean size, and 96% of the 83 of 0.2 V or more had the right sign. Within one oxidation state, the 46 changes were off by 14% of their measured mean size, and 100% of the 35 of 0.2 V or more had the right sign. The check of ωB97M-V, whose marks were 0.3 V, 50% and 85%, was passed. For the 2 with this case's charges, the mean error was −0.12. Too few have this ion or this ligand to give an error for those.", "scatter": "Independent searches of one solute's outer waters scatter by about 6 kJ/mol, which here is a standard deviation of about 0.08 in the value.", "standard potential against the hydrogen electrode, in V": {"ωB97M-V": 0.37, "PBE0-D3(BJ)": 0.42, "r²SCAN-D4": -0.12}, "agreement": "The 3 methods differ in sign, and span 0.54, or 146% of ωB97M-V's value. They share the structures and the model of the water, whose errors aren't in that spread."}, {"model": "with no outer waters", "equation": "[WOF₅(OH)]²⁻ + H⁺ + e⁻ ⇌ [WOF₅]²⁻ + H₂O", "known_error": "Against 76 potentials that were measured, or follow from measured constants, ωB97M-V's values with no outer waters were 0.47 V off on average (83% of their mean size), with a mean error of +0.43. The other methods' average misses were: PBE0-D3(BJ) 0.36, r²SCAN-D4 0.27, LC-ωPBE-D3(BJ) 0.44, CCSD(T) 0.29 (on 12). Between like-charged cases that differ only in the ion or the ligand, the 104 changes were off by 29% of their measured mean size, and 99% of the 83 of 0.2 V or more had the right sign. Within one oxidation state, the 46 changes were off by 18% of their measured mean size, and 100% of the 35 of 0.2 V or more had the right sign. The check of ωB97M-V, whose marks were 0.3 V, 50% and 85%, was missed. For the 2 with this case's charges, the mean error was −0.19. Too few have this ion or this ligand to give an error for those.", "standard potential against the hydrogen electrode, in V": {"ωB97M-V": 0.43, "PBE0-D3(BJ)": 0.36, "r²SCAN-D4": -0.08, "LC-ωPBE-D3(BJ)": 0.57}, "agreement": "The 4 methods differ in sign, and span 0.65, or 151% of ωB97M-V's value. They share the structures and the model of the water, whose errors aren't in that spread.", "in_another_continuum": {"ωB97M-V in C-PCM": 0.45}}], "change_per_unit_of_pH_V": -0.059, "free_energy's_parts_kJ_per_mol, with H₂ as the reductant": {"ωB97M-V energy in a vacuum": -10.8, "ωB97M-V SMD solvation": -21.1, "B3LYP-D4 nuclear motion, with spin and symmetry": -9.1, "total with no outer waters": -41.1, "ωB97M-V change to the model with outer waters": 5.3, "total with 12 outer waters": -35.8}, "species": [{"species": "[WOF₅(OH)]²⁻", "spin": "singlet", "coordination_number": 7, "shape": "pentagonal bipyramidal", "opposite_each_other": ["F and O"], "bonds_to_the_centre": [{"donor": "F", "B3LYP-D4_lengths_Å": [1.978, 1.986, 1.993, 2.002, 2.019], "ωB97M-V_bond_orders": [0.56, 0.55, 0.54, 0.53, 0.44]}, {"donor": "O", "B3LYP-D4_lengths_Å": [1.732], "ωB97M-V_bond_orders": [1.72]}, {"donor": "OH", "B3LYP-D4_lengths_Å": [2.001], "ωB97M-V_bond_orders": [0.71]}], "ωB97M-V_charges_e": {"W": 2.3, "F, on average": -0.62, "OH": -0.5, "O": -0.7}, "most_positive_proton": {"on": "O", "ωB97M-V_charge_e": 0.383, "B3LYP-D4_bond_length_Å": 0.969}, "ωB97M-V_levels_eV": {"highest filled": -10.548, "lowest empty": 0.879}, "ωB97M-V_dipole_D": 2.66, "ωB97M-V_SMD_solvation_energy_kJ_per_mol": -846.1, "B3LYP-D4_zero_point_energy_kJ_per_mol": 71.5, "symmetry_number": 1, "searched": {"relaxations by the learned potential": 704, "constitutions ranked by DFT": 12, "forms that DFT began to relax": 14}, "B3LYP-D4_harmonic_wavenumbers_cm⁻¹": "119 130 177 200 271 297 301 306 321 371 389 440 458 461 480 504 509 581 922 934 3783", "B3LYP-D4_atoms_Å": "W 0.000 0.000 0.000; F 1.684 0.359 -0.991; F -1.964 -0.145 -0.188; F 1.546 -0.576 1.135; F 0.143 -1.801 -0.901; F -0.503 0.615 -1.828; O -0.734 -0.965 1.592; O -0.039 1.602 0.658; H 0.007 -1.213 2.165", "its_clusters_with_outer_waters": [{"hydrogen_bonds_given_to_the_outer_waters": 1, "hydrogen_bonds_taken_from_them": 8, "ωB97M-V_charge_on_them_e": -0.33, "B3LYP-D4_bonds_to_the_centre_Å": {"F": [1.962, 1.978, 1.992, 1.994, 2.003], "O": [1.742], "OH": [1.998]}, "ωB97M-V_chemical_potential_less_that_with_no_outer_waters_kJ_per_mol": -5.0}], "the_first_cluster's_B3LYP-D4_atoms_Å": "W 0.000 0.000 0.000; F 1.703 0.490 -0.842; F -1.751 -0.847 -0.358; F 1.327 0.367 1.439; F 0.737 -1.851 -0.071; F -0.221 -0.225 -1.978; O -0.862 -0.487 1.735; O -0.610 1.630 -0.057; H -0.388 -0.162 2.531; O -5.171 1.265 -1.668; H -6.054 1.480 -1.332; H -4.541 1.707 -1.039; O -3.375 0.629 2.211; H -2.482 0.248 2.044; H -3.986 -0.121 2.026; O -0.805 2.963 2.507; H -0.910 2.579 1.614; H -1.545 3.578 2.617; O -3.142 -3.987 -0.494; H -3.662 -3.259 -0.872; H -2.789 -3.613 0.342; O -0.187 0.821 4.161; H -0.943 0.576 4.715; H -0.480 1.626 3.675; O 1.997 2.975 2.121; H 1.924 2.029 1.883; H 1.093 3.182 2.432; O -4.835 -1.684 1.585; H -4.017 -2.187 1.793; H -4.801 -1.589 0.608; O 1.189 3.884 -0.456; H 0.492 3.207 -0.538; H 1.595 3.661 0.409; O -2.284 -2.810 1.924; H -1.966 -3.309 2.690; H -1.721 -1.995 1.873; O -3.408 2.356 0.100; H -3.463 1.753 0.887; H -2.482 2.252 -0.186; O -2.358 -1.195 -3.476; H -1.639 -0.871 -2.897; H -3.111 -1.316 -2.870; O -4.272 -1.279 -1.179; H -3.386 -1.038 -0.839; H -4.695 -0.409 -1.384"}, {"species": "[WOF₅]²⁻", "spin": "doublet", "spins_tried": ["doublet"], "ωB97M-V_⟨S²⟩": 0.754, "coordination_number": 6, "shape": "octahedral", "opposite_each_other": ["F and F", "F and F", "F and O"], "bonds_to_the_centre": [{"donor": "F", "B3LYP-D4_lengths_Å": [1.989, 1.989, 1.989, 1.99, 2.031], "ωB97M-V_bond_orders": [0.53, 0.53, 0.53, 0.52, 0.44]}, {"donor": "O", "B3LYP-D4_lengths_Å": [1.74], "ωB97M-V_bond_orders": [1.7]}], "ωB97M-V_charges_e": {"W": 2.06, "F, on average": -0.66, "O": -0.78}, "ωB97M-V_spin_on_the_centre": 0.92, "ωB97M-V_levels_eV": {"highest filled": -7.112, "lowest empty": 1.133}, "ωB97M-V_dipole_D": 0.99, "ωB97M-V_SMD_solvation_energy_kJ_per_mol": -836.4, "B3LYP-D4_zero_point_energy_kJ_per_mol": 31.1, "symmetry_number": 4, "searched": {"relaxations by the learned potential": 352, "constitutions ranked by DFT": 4, "forms that DFT began to relax": 11}, "B3LYP-D4_harmonic_wavenumbers_cm⁻¹": "141 142 166 170 220 230 230 268 269 424 488 488 496 545 924", "B3LYP-D4_atoms_Å": "W 0.000 0.000 0.000; F 0.429 0.889 -1.726; F -1.555 1.306 0.029; F -1.288 -1.179 -0.954; F -0.762 -0.608 1.735; F 0.960 1.455 0.958; O 1.333 -1.118 -0.026", "its_clusters_with_outer_waters": [{"hydrogen_bonds_given_to_the_outer_waters": 0, "hydrogen_bonds_taken_from_them": 7, "ωB97M-V_charge_on_them_e": -0.36, "B3LYP-D4_bonds_to_the_centre_Å": {"F": [1.978, 1.984, 1.985, 1.987, 2.072], "O": [1.729]}, "ωB97M-V_chemical_potential_less_that_with_no_outer_waters_kJ_per_mol": -8.7}], "the_first_cluster's_B3LYP-D4_atoms_Å": "W 0.000 0.000 0.000; F 0.923 0.391 -1.716; F -0.918 1.821 -0.365; F -1.559 -0.660 -1.023; F -1.146 0.019 1.621; F 1.324 1.146 0.932; O 0.753 -1.526 0.306; O -4.120 2.335 2.534; H -4.821 3.001 2.599; H -4.425 1.708 1.825; O -2.388 -1.402 -3.477; H -2.544 -2.359 -3.472; H -2.181 -1.176 -2.545; O -3.062 -3.493 -0.531; H -3.360 -3.062 -1.346; H -2.090 -3.642 -0.665; O 0.742 -3.745 -3.288; H 0.274 -4.249 -3.970; H 0.644 -2.796 -3.561; O 0.357 -1.113 -3.974; H 0.600 -0.566 -3.200; H -0.625 -1.167 -3.927; O -1.706 3.411 1.722; H -2.577 3.036 1.998; H -1.425 2.862 0.961; O 0.138 2.850 3.685; H -0.539 3.066 2.996; H 0.010 3.519 4.373; O 3.470 0.008 2.224; H 2.711 0.432 1.774; H 3.917 0.735 2.683; O -3.405 -1.593 1.478; H -3.251 -2.262 0.769; H -2.562 -1.103 1.558; O -4.830 0.596 0.566; H -4.346 -0.226 0.826; H -4.326 0.971 -0.194; O -3.390 1.816 -1.493; H -3.662 2.746 -1.530; H -2.479 1.836 -1.127; O -0.373 -3.911 -0.764; H -0.016 -3.884 -1.685; H 0.038 -3.138 -0.329"}], "run_times": ["a search by a learned potential (OrbMol-v2, with a cheap continuum), with single points by B3LYP-D4 in C-PCM water in PySCF, 2 runs (3 to 12 atoms): 18 to 77 s each on 8 vCPUs (AMD EPYC).", "relaxation of the likeliest forms by B3LYP-D4 in C-PCM water, in PySCF, 5 runs (9 to 10 atoms): 98 to 235 s each on 8 vCPUs (AMD EPYC, Intel Xeon).", "a search by a learned potential (OrbMol-v2, with a cheap continuum), with single points and forces by B3LYP-D4 in C-PCM water in PySCF, 2 runs (10 to 12 atoms): 82 to 129 s each on 8 vCPUs (AMD EPYC, Intel Xeon).", "a search by a learned potential (OrbMol-v2, with a cheap continuum and a closed-shell stand-in for the centre), with single points by B3LYP-D4 in C-PCM water in PySCF (12 atoms): 103 s on 8 vCPUs (AMD EPYC).", "a search by a learned potential (OrbMol-v2, with a cheap continuum and a closed-shell stand-in for the centre), with single points and forces by B3LYP-D4 in C-PCM water in PySCF, 2 runs (10 to 12 atoms): 110 to 147 s each on 8 vCPUs (Intel Xeon).", "relaxation of the likeliest forms by B3LYP-D4 in C-PCM water, in PySCF (3 atoms): 17 s on 4 vCPUs (AMD EPYC).", "vibrations by B3LYP-D4 in C-PCM water, in PySCF, 4 runs (2 to 9 atoms): 5 to 239 s each on 4 vCPUs (AMD EPYC, Intel Xeon).", "def2-TZVPD single points in PySCF, in four functionals in SMD water, and in ωB97M-V also in C-PCM and a vacuum, 6 runs (2 to 9 atoms): 5 to 289 s each on 4 vCPUs (AMD EPYC, Intel Xeon).", "a search of outer waters by a learned potential (OrbMol-v2, with a cheap continuum), 2 runs (43 to 45 atoms): 768 to 930 s each on 32 vCPUs (AMD EPYC).", "relaxation with outer waters by B3LYP-D4 in C-PCM water, in PySCF, 4 runs (43 to 45 atoms): 962 to 1,447 s each on 16 vCPUs (AMD EPYC, Intel Xeon).", "a search of outer waters by a learned potential (OrbMol-v2, with a cheap continuum), with a closed-shell stand-in for the centre, 2 runs (43 to 45 atoms): 866 to 1,212 s each on 32 vCPUs (AMD EPYC).", "vibrations with outer waters by B3LYP-D4 in C-PCM water, in PySCF, 4 runs (43 to 45 atoms): 1,219 to 1,627 s each on 32 vCPUs (AMD EPYC, Intel Xeon).", "def2-TZVPD single points in PySCF, in three functionals in SMD water, 2 runs (43 to 45 atoms): 1,008 to 1,047 s each on 16 vCPUs (AMD EPYC).", "relaxation by B3LYP-D4 in C-PCM water, in PySCF (2 atoms): 17 s on 4 vCPUs (AMD EPYC)."]}